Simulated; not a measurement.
{"formula": "LiGaVO4", "space_group": "C2/m", "property": "band gap", "method": {"name": "HSE06, without phonons or spin–orbit coupling", "program": "dft", "known_error": "In our tests on seven magnetic oxides of Ti or V, HSE06's gap was 0.9 to 2.2 eV wider than the measured one."}, "notes": ["The least direct gap is taken within one spin.", "HSE06's band edges were sought on its k-mesh, at points where the ground state's bands lie at or near their edges, and where its own levels pointed to a narrower gap. So a place that symmetry doesn't fix is usually taken from those bands, and is only rough.", "Excitations within a partly filled d shell can absorb light far below this gap.", "Coordinates of k are in the reciprocal axes of the conventional cell.", "The remaining notes are on the crystal's structure and ground state.", "r²SCAN+U can choose the wrong magnetic order, or give one to a crystal that really has none.", "A U can give moments to a compound with one d electron that really has none, as it does the metal SrVO₃, and VO₂, whose ions really pair."], "caution": "The crystal's structure or ground state is in some doubt; see the notes after the results.", "values": {"band_gap_eV": 2.58, "gap_type": "indirect", "valence_top_at": "near k = (0, 0.5, 0.5)", "conduction_bottom_at": "Γ", "least_direct_gap_eV": 2.65, "least_direct_gap_at": "Γ", "sizes_of_the_largest_moments_within_atomic_spheres_μB": {"V": 0.81}}, "structure": {"cell": {"a": 10.131, "b": 5.852, "c": 5.85, "beta": 125.16}, "sites": [["Li", "4i", 0.3703, 0, 0.6167], ["Ga", "4e", 0.25, 0.25, 0], ["V", "2a", 0, 0, 0], ["V", "2c", 0, 0, 0.5], ["O", "4i", 0.2273, 0, 0.7455], ["O", "4i", 0.2378, 0, 0.2067], ["O", "8j", 0.0071, 0.2212, 0.7628]], "relaxed_in": "r²SCAN+U (U = 1 eV on V)", "starting_structure": "a calculated one from the Alexandria database"}, "ground_state": {"method": "r²SCAN+U", "program": "dft", "energy_above_hull_meV_per_atom": 74, "band_gap_eV": 1.01, "magnetic_order": "ferromagnetic", "kind_of_order_is_decided_in_this_method": false}, "notes_on_the_results": {"notes": ["Both edges belong to the majority spin.", "The remaining notes are on the crystal's structure and ground state.", "The magnetic order is undecided, since the lowest states are too close to rank with confidence.", "The gap depends on the order: in r²SCAN+U and on the same k-points, another state, with opposed spins and no net moment, has a gap that is 0.30 eV wider."]}, "run_times": {"this_property": ["HSE06 single point with band energies (14 atoms, 48 k-points, bands at 3 k-points, spin-polarised): 2.0 min on 16 vCPUs (Intel Xeon)."]}}